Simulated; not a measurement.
{"fragment": "CH3C(CH2)N", "formula": "C3H5N", "covered_by": "Co*, 3 in the cell, or 2.7 a nm²", "face": "CoSi₂(111)", "about": "Part of a network of reactions for the thermal atomic layer deposition of CoSi2 on itself. The slab was cut from the crystal at rev-vdW-DF2's lattice (a = 5.349 Å), and is 10.7 Å thick, with its lowest 50% of atoms held and Si outermost. In rev-vdW-DF2 it had the lowest surface energy of 18 endings of 9 low-index faces that aren't polar, each in its smallest cell, at chemical potentials midway between those of the film's equilibria with its two neighbouring solids. In rev-vdW-DF2's tests of this slab with Cl, CO and an adatom, a finer k-mesh than the energies' moved an energy of adsorption by up to 0.02 eV (1.6%), a wider cell (where the site was the same) by 0.01 eV (1.2%), and more held layers by 0.09 eV (7.5%), where the percentages are of those energies' mean size.", "method": "Plane-wave PAW DFT in our DFT code. rev-vdW-DF2 made the structures and vibrations, from starts that learned potentials proposed, and r²SCAN+rVV10, optB88-vdW and RPBE are single points on those structures. optB88-vdW is close kin to rev-vdW-DF2, so their agreement shows little. RPBE has no dispersion, so it binds large fragments too weakly, to the slab and to each other. A star marks what is adsorbed. Energies are electronic, with no zero-point energy unless they say so. PET-MAD ran with D3 dispersion. The slab is Co36Si72, with its lowest 54 atoms held, in a cell of 1.12 nm² by 27.5 Å, with a dipole correction. Its k-mesh is 2×2 shifted for structures and 3×3 shifted for energies, which are extrapolated from a Gaussian smearing of 0.2 eV. Each energy had a search for lower electronic states. rev-vdW-DF2's also tested for a magnet, and the other methods have spin only where it found one. In a bond or a structure the slab's atoms are marked (s) and the layer's (l), and z is from the slab's highest atom under the layer alone. Atoms count as bonded within 1.22 times the sum of their covalent radii plus 0.1 Å, and hollows of different stacking aren't told apart. Wavenumbers are with the slab held still, so by the reduced mass the stretch of a bond to one of its atoms is too low, by up to about half where that atom is much the lighter. The layer is held still too, so the stretch of a heavy atom's bond to one of its light atoms can be several times too low. The layer serves as the surface. Its atoms stay near their places in the lowest arrangement found in which all touch the slab, and none of the slab's moves by over about 1.8 Å. Each energy is taken against that layer alone. Whatever the equation names is added to the whole layer. Whether such a layer would form, or last at a process's temperature, isn't tested here.", "the_layer_alone_in_rev-vdW-DF2": {"copies_by_their_bonds": {"Co to 3 Co and 4 Si": 3}}, "known_errors": ["Against 9 binding energies of H, O and small molecules on Ru, Rh and Ir, derived from measurements, the mean absolute error was 0.33 eV (29% of the mean size) in rev-vdW-DF2, 0.49 (43%) in r²SCAN+rVV10, 0.33 (29%) in optB88-vdW and 0.29 (25%) in RPBE. In rev-vdW-DF2, all of them were too strong. RPBE's error is mostly that of NH₃ and two alkanes, which it binds too weakly or not at all. In rev-vdW-DF2, 7 differences between them of over 0.2 eV (0.61 on average) were 25% off, and 100% had the right sign. So rev-vdW-DF2 missed our pass mark (0.2 eV and 25%, with differences under 50% off and 85% right in sign). Trends between faces are barely tested. No measured case had a halogen, a precursor or a large ligand, or was on Mo or a compound.", "That check is of clean faces. Among spectators only two values were checked, water's binding among O on Ru and CO's barrier to burning among O on Rh (with 0.44 of a layer, against the measured 0.5), and the mean absolute error was 0.18 eV (20% of the mean size) in rev-vdW-DF2, 0.33 (37%) in r²SCAN+rVV10, 0.18 (21%) in optB88-vdW and 0.27 (30%) in RPBE. These are too few for a pass.", "A lower arrangement may exist. A fragment that is no step's reactant has seldom had such a start.", "Of 161 random states and tops on covered faces, a search twice as long from another seed found one lower by over 0.1 eV for 29 (18%), by 1.12 eV at most, and only a higher one for 25. It found one for 1 of the 2 that had none.", "In 14 random cases with no spin in the narrower cells, VASP's r²SCAN+rVV10 gave the saddles' heights over their two ends within 0.008 eV of this program's on average (1.0% of their mean size), and 0.04 eV at worst."], "search": "The learned potential PET-MAD relaxed 112 starts, and then 64 changes to the lowest. Another learned potential relaxed the lowest again, with more starts. DFT relaxed 5 of the proposed structures.", "reaction": "3 CH4(g) + NH3(g) → CH3C(CH2)N* + 5 H2(g)", "its_energy_eV": {"covered": {"rev-vdW-DF2": 2.33, "r²SCAN+rVV10": 2.75, "optB88-vdW": 2.25, "RPBE": 3.69, "range": "1.44 eV, 52% of their mean size (0.50 eV without RPBE)", "signs": "agree"}, "clean": {"rev-vdW-DF2": 2.15, "r²SCAN+rVV10": 2.35, "optB88-vdW": 2.1, "RPBE": 3.43}}, "rise_from_the_clean_face_eV": {"rev-vdW-DF2": 0.17, "r²SCAN+rVV10": 0.4, "optB88-vdW": 0.15, "RPBE": 0.27, "range": "0.25 eV, 101% of their mean size (0.25 eV without RPBE)", "signs": "agree"}, "in_rev-vdW-DF2": {"bonded": "C to 1 Si; N to 1 Co and 1 Si", "bonded_on_the_clean_face": "C to 1 Si; N to 1 Co and 1 Si", "bonds_to_the_slab_Å": {"C1–Si(s)": [1.96], "N9–Si(s)": [1.76], "N9–Co(s)": [1.94]}, "own_bonds_Å": {"C1–H2": 1.11, "C1–H3": 1.1, "C1–C4": 1.49, "C4–C5": 1.5, "C5–H6": 1.1, "C5–H7": 1.1, "C5–H8": 1.1, "C4–N9": 1.3}, "bader_charge_e": -1.31, "bader_charges_e": {"C1": -0.57, "H2": 0.05, "H3": 0.03, "C4": 0.65, "C5": 0.02, "H6": 0.03, "H7": 0.03, "H8": 0.03, "N9": -1.56}, "work_function_eV": {"the_layer_alone": 4.92, "with_it": 4.25}, "moment_of_the_cell_μB": {"the_layer_alone": 2.09, "with_it": 1.05}, "structure_Å": "C1 0.00 0.00 1.52; H2 -1.04 -0.35 1.67; H3 0.20 0.83 2.21; C4 0.95 -1.13 1.64; C5 1.94 -1.19 2.77; H6 2.56 -0.28 2.75; H7 2.59 -2.07 2.69; H8 1.41 -1.20 3.74; N9 0.96 -1.99 0.68; Si(s) 0.06 0.44 -0.38; Co(s) 0.10 -1.82 -1.06; Si(s) 2.07 -2.96 -0.28"}, "doubts": ["Some of these results are doubtful; see the notes after them."], "notes_on_the_results": {"doubts": ["CH3C(CH2)N* has a moment in r²SCAN+rVV10 that differs from rev-vdW-DF2's by over 2 μB, so that energy may include the slab's own magnetism.", "The layer alone has a moment in r²SCAN+rVV10 that differs from rev-vdW-DF2's by over 2 μB, so that energy may include the slab's own magnetism."]}, "run_times": ["a search for a fragment's layers with the learned potential PET-MAD (134 atoms): 1,951 s on 16 vCPUs (AMD EPYC).", "anneals by molecular dynamics, and relaxations with a learned potential, and not DFT (111 atoms): 130 s on one shared H100.", "relaxations with a learned potential, and not DFT, 2 runs (111 to 120 atoms): 1 to 15 s each on one shared H100.", "rev-vdW-DF2 relaxation of a slab in our DFT code, 8 runs (111 to 120 atoms): 163 to 952 s each on 16 vCPUs (AMD EPYC, Intel Xeon).", "rev-vdW-DF2 single point on a slab in our DFT code, with a search for lower electronic states, 2 runs (111 to 120 atoms): 539 to 543 s each on 32 vCPUs (AMD EPYC).", "a search for a fragment's poses with the learned potential PET-MAD (120 atoms): 973 s on 16 vCPUs (Intel Xeon).", "r²SCAN+rVV10 single point on a slab in our DFT code, with a search for lower electronic states, 2 runs (111 to 120 atoms): 398 to 416 s each on 32 vCPUs (AMD EPYC).", "optB88-vdW single point on a slab in our DFT code, with a search for lower electronic states, 2 runs (111 to 120 atoms): 260 to 388 s each on 32 vCPUs (AMD EPYC, Intel Xeon).", "RPBE single point on a slab in our DFT code, with a search for lower electronic states, 2 runs (111 to 120 atoms): 142 to 297 s each on 32 vCPUs (AMD EPYC).", "rev-vdW-DF2 single point on a slab in our DFT code, with a search for lower electronic states (111 atoms): 697 s on 16 vCPUs (Intel Xeon).", "rev-vdW-DF2 force constants of an adsorbate by finite differences in our DFT code, 2 runs (120 atoms): 1,011 to 1,541 s each on 16 vCPUs (Intel Xeon)."]}